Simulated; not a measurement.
{"what": "The passage of one Nb atom through monolayer 1H-WS₂ with one S vacancy in the upper face.", "series": ["Metals through monolayer 1H-WS₂ with one S vacancy in the upper face (the metal changes)", "Nb through openings in monolayer 1H-WS₂ (the opening changes)", "Nb through sheets with one chalcogen vacancy in the upper face (the sheet changes)"], "method": "Plane-wave PAW DFT in our DFT code, with a smooth cutoff about 330 eV, Gaussian smearing of 0.01 eV, a dipole correction and a search for lower electronic states at each minimum and top. Structures, and every value that names no other method, are from r²SCAN+rVV10 on Γ alone, at its own lattice constant. The values of HSE06+rVV10, rev-vdW-DF2, RPBE are single points at those structures, and not their own minima or saddles. HSE06's rVV10 has our DFT code's own fitted damping. RPBE has no dispersion. Each value under energies includes the change that r²SCAN+rVV10 gave on a Γ-centred 3×3 k-mesh. The periodic cell is neutral, with one guest, and the sheet free-standing, with no substrate, metal film or field. Energies are static, with no zero-point or thermal terms, and with collinear spin and no spin–orbit coupling.", "search": "The learned potential PET-MAD-S 1.6 proposed the structures: it dropped the atom on up to ten spots of each face (or of one, where they're alike) and put it at 16 random places in the sheet, all within 2.4 Å of the defect's middle, and relaxed 12 ways through, of which 3 had their minima relaxed in DFT. The minima and tops given here were then relaxed in r²SCAN+rVV10, with every atom free and the cell fixed, the tops by a climbing elastic band. The atom was also dropped into the widest channel in r²SCAN+rVV10 itself. The path is the lowest over all those hops, which may be joined through copies by symmetry. Hops that looked far lower than the highest weren't climbed. No path was tried on which the atom stays behind in place of one of the sheet's, so a lower route may exist.", "lab_check": "The barriers are unchecked, as we found no measured one for a metal's passage through a known opening. Against related measurements, mostly on supported sheets or bulk crystals, r²SCAN+rVV10 missed two of our marks. Taking a top under the free atom's energy plus 0.3 eV as passable, it gave 4 of 5 reported outcomes (3 of them inferred with DFT's help), but not the only one that was blocked, Au at bilayer silica. For K on graphene it gave a binding 46% (0.46 eV) stronger, and a height just over 7% lower, than those on graphite, against marks of 25% and 7%. It met our marks on 6 bond lengths in graphene's holes (1.2% off on average; 4 are EXAFS fits of N-doped carbon powders) and on adatoms' sites and magnetism (5 of 6 right, but not Co's site).", "known_errors": "The search can miss a lower path or minimum. A second one, with other random starts and twice the effort, moved 5 of 58 random cases' barriers by over 0.1 eV: one down by 0.4 eV (53%), and four up by 8 to 14%. Another learned potential led DFT to a barrier over 0.1 eV lower in 2 of 27 (by 4 to 5%), and to such a deeper minimum in 1 of 28 (by 7% of its binding). Cells about twice as large moved 10 barriers by 0.05 eV on average (1.5% of their mean, but 45% of the smallest), and their binding energies by up to 7%, though the cases that depend most on the k-mesh weren't among them. In 4 cases VASP, on the same structures, differed by up to 0.02 eV in the barrier (at most 8%) and up to 0.13 eV in the binding energy (29% of that one).", "definitions": "A minimum counts if the guest has pulled none of the sheet's atoms from its place and lies within 3.2 Å of the defect's axis, or else only where no other was found. A landing is the lowest such one that an atom dropped from that side relaxed into, which can lie within the sheet, or at which the proposed paths stopped at over 2.1 Å from the middle on that side, if the way from there has the same top. A barrier is the path's top over that landing, so it leaves out the energy to get away again afterwards. The binding energy is the free atom's and the empty sheet's, less that of the deepest minimum that counts, which needn't lie on the path. A height is over the sheet's middle plane, as that lies about the atom. The solid metal is bcc Nb.", "empty_sheet": {"cell": "W27S53", "unstrained_lattice_constant_A": 3.17, "faces_are_alike": false, "widest_straight_channel_radius_to_the_nuclei_A": 1.76, "cell_moment_muB": {"r²SCAN+rVV10": 0.0, "HSE06+rVV10": 0.0, "rev-vdW-DF2": 0.0, "RPBE": 0.0}, "highest_filled_and_lowest_empty_level_from_the_upper_vacuum_eV": {"r²SCAN+rVV10": [-5.93, -4.42], "HSE06+rVV10": [-6.2, -4.24]}, "about": "This is the lowest form that was found from starts near the plain cut. One whose atoms have hopped to other sites could be lower.", "largest_move_as_the_opening_relaxed_A": 0.14}, "free_atom_moment_muB": {"r²SCAN+rVV10": 5.0, "HSE06+rVV10": 5.0, "rev-vdW-DF2": 5.0, "RPBE": 5.0}, "outcome": "On the way from below the atom meets a trap, out of which it has to climb about 3.0 eV in r²SCAN+rVV10, more than the barrier from that side.", "energies": {"barrier_from_above_eV": {"r²SCAN+rVV10": 4.73, "HSE06+rVV10": 4.96, "rev-vdW-DF2": 4.34, "RPBE": 4.32}, "barrier_from_below_eV": {"r²SCAN+rVV10": 1.83, "HSE06+rVV10": 1.94, "rev-vdW-DF2": 1.38, "RPBE": 1.59}, "binding_energy_eV": {"r²SCAN+rVV10": 5.26, "HSE06+rVV10": 5.48, "rev-vdW-DF2": 5.61, "RPBE": 4.56}, "top_over_the_free_atom_eV": {"r²SCAN+rVV10": -0.53, "HSE06+rVV10": -0.52, "rev-vdW-DF2": -1.26, "RPBE": -0.24}, "deepest_minimum_over_the_solid_metal_eV": {"r²SCAN+rVV10": 1.5}, "top_over_the_solid_metal_eV": {"r²SCAN+rVV10": 6.24}, "deepest_minimum_over_an_adatom_on_the_perfect_sheet_eV": {"r²SCAN+rVV10": -3.19, "HSE06+rVV10": -3.38, "rev-vdW-DF2": -3.19, "RPBE": -2.96}, "top_over_an_adatom_on_the_perfect_sheet_eV": {"r²SCAN+rVV10": 1.54, "HSE06+rVV10": 1.58, "rev-vdW-DF2": 1.15, "RPBE": 1.36}}, "agreement": {"barrier_from_above": "The 4 functionals span 0.64 eV (14% of r²SCAN+rVV10's value), and agree on the sign.", "binding_energy": "The 4 functionals span 1.05 eV (20% of r²SCAN+rVV10's value), and agree on the sign.", "top_over_the_free_atom": "The 4 functionals span 1.02 eV (192% of r²SCAN+rVV10's value), and agree on the sign."}, "rates": {"about": "log₁₀ of the passages a second of an atom at the upper landing, by Arrhenius's law with an assumed, and not calculated, attempt frequency of 10¹³ per second. It leaves out getting away on the far side, and the atom's leaving by easier ways.", "at_100_C": {"r²SCAN+rVV10": -50.9, "HSE06+rVV10": -54.0, "rev-vdW-DF2": -45.6, "RPBE": -45.3, "spread_in_decades": 8.6}, "at_400_C": {"r²SCAN+rVV10": -22.4, "HSE06+rVV10": -24.1, "rev-vdW-DF2": -19.5, "RPBE": -19.3, "spread_in_decades": 4.8}}, "landing_from_above": {"height_A": 2.02, "nearest_neighbours_A": {"W": [2.64, 2.64, 2.88], "S": [2.73, 2.73]}, "guest_hirshfeld_moment_muB": 0.9, "guest_bader_charge_e": 0.92, "largest_move_of_a_sheet_atom_A": 0.12, "cell_moment_muB": {"r²SCAN+rVV10": 1.0, "HSE06+rVV10": 1.0, "rev-vdW-DF2": 1.0, "RPBE": 1.0}, "highest_filled_and_lowest_empty_level_from_the_upper_vacuum_eV": {"r²SCAN+rVV10": [-4.76, -3.84], "HSE06+rVV10": [-5.23, -3.59]}}, "landing_from_below": {"height_A": -3.01, "nearest_neighbours_A": {"S": [2.38, 2.38, 2.42], "W": [3.02]}, "guest_hirshfeld_moment_muB": 2.49, "guest_bader_charge_e": 1.14, "largest_move_of_a_sheet_atom_A": 0.15, "cell_moment_muB": {"r²SCAN+rVV10": 3.0, "HSE06+rVV10": 3.0, "rev-vdW-DF2": 3.0, "RPBE": 3.0}, "highest_filled_and_lowest_empty_level_from_the_upper_vacuum_eV": {"r²SCAN+rVV10": [-4.98, -4.5], "HSE06+rVV10": [-5.25, -4.27]}}, "top_of_the_path": {"height_A": -1.48, "nearest_neighbours_A": {"S": [2.29, 2.38, 2.53, 2.61], "W": [2.51, 2.75, 3.0, 3.37]}, "guest_hirshfeld_moment_muB": 0.04, "guest_bader_charge_e": 1.23, "sheet_bonds_opened": ["S–W from 2.38 to 4.28 Å", "S–W from 2.43 to 3.28 Å", "S–W from 2.39 to 3.28 Å"], "largest_move_of_a_sheet_atom_A": 1.0, "cell_moment_muB": {"r²SCAN+rVV10": 1.0, "HSE06+rVV10": 1.0, "rev-vdW-DF2": 1.0, "RPBE": 1.0}, "highest_filled_and_lowest_empty_level_from_the_upper_vacuum_eV": {"r²SCAN+rVV10": [-5.43, -5.08], "HSE06+rVV10": [-5.71, -5.0]}, "energy_of_bending_the_sheet_alone_eV": 8.12}, "path": {"about": "From above to below, in r²SCAN+rVV10, without the finer mesh. Energies count from the landing from above, and the images' include the smearing's entropy.", "steps": [{"minimum_eV": 0.0, "height_A": 2.02, "nearest_neighbours_A": {"W": [2.64, 2.64, 2.88], "S": [2.73, 2.73]}}, {"hop": "climbed", "top_eV": 4.5, "images_height_A": [2.02, 2.01, 1.52, 1.15, 0.51, 0.29, -0.14, -0.07, -0.12], "images_eV": [0.0, 0.15, 2.69, 3.9, 3.99, 4.5, 3.73, 2.07, 1.54], "images_cell_moment_muB": [1.0, 1.0, 1.0, 1.0, 1.0, 1.0, 1.0, 1.0, 1.0]}, {"minimum_eV": 1.54, "height_A": -0.12, "nearest_neighbours_A": {"S": [2.41, 2.42, 2.44, 2.57], "W": [2.69, 3.0, 3.03, 3.06, 3.12, 3.28, 3.34]}}, {"hop": "climbed", "top_eV": 4.67, "images_height_A": [-0.12, -0.32, -0.66, -1.18, -1.48, -1.73, -1.83, -2.06, -2.18], "images_eV": [1.54, 2.29, 3.7, 4.36, 4.67, 3.62, 3.53, 2.43, 1.72], "images_cell_moment_muB": [1.0, 1.0, 1.0, 1.0, 1.0, 1.0, 1.0, 1.0, 1.0]}, {"minimum_eV": 1.72, "height_A": -2.18, "nearest_neighbours_A": {"S": [2.18, 2.58, 2.58], "W": [2.71, 2.71, 3.12]}}, {"hop": "climbed", "top_eV": 3.75, "images_height_A": [-2.18, -2.21, -2.31, -2.55, -2.38, -2.47, -2.77, -2.99], "images_eV": [1.72, 1.85, 2.34, 3.0, 3.4, 3.75, 3.65, 2.91], "images_cell_moment_muB": [1.0, 1.0, 1.0, 1.0, 1.0, 1.0, 1.0, 5.0]}, {"minimum_eV": 2.91, "height_A": -2.99, "nearest_neighbours_A": {"S": [2.39, 2.39, 2.43], "W": [2.96]}}, {"hop": "climbed", "top_eV": 2.95, "images_height_A": [-2.99, -2.99, -3.0, -3.01, -3.01], "images_eV": [2.91, 2.91, 2.95, 2.89, 2.88], "images_cell_moment_muB": [5.0, 5.0, 3.0, 3.0, 3.0]}, {"minimum_eV": 2.88, "height_A": -3.01, "nearest_neighbours_A": {"S": [2.38, 2.38, 2.42], "W": [3.02]}}], "crosses_this_far_from_the_axis_A": 1.6, "higher_paths_tops_eV": [5.35, 5.62]}, "structures": {"about": "Cartesian positions in Å, from r²SCAN+rVV10, of the guest and of 24 of the sheet's atoms about its way.", "cell": [[14.265, 8.236, 0.0], [-14.265, 8.236, 0.0], [0.0, 0.0, 17.0]], "empty": ["W 3.14 -1.81 -0.03", "W 1.51 0.87 -0.09", "S 3.07 0.00 1.52", "S 3.16 0.02 -1.60", "W 4.73 0.92 0.00", "W -1.51 0.87 -0.09", "S 0.00 0.00 -1.70", "S -1.54 2.66 1.52", "S -1.60 2.73 -1.60", "W 0.00 3.63 -0.03", "S 1.54 2.66 1.52", "S 1.60 2.73 -1.60", "W -1.57 -4.56 0.00", "S 0.00 -5.47 1.58", "S 0.00 -5.49 -1.55", "W -3.14 -1.81 -0.03", "S -1.54 -2.66 1.52", "S -1.56 -2.75 -1.60", "W 1.57 -4.56 0.00", "W 0.00 -1.75 -0.09", "S 1.54 -2.66 1.52", "S 1.56 -2.75 -1.60", "S -3.07 0.00 1.52", "S -3.16 0.02 -1.60"], "landing_from_above": ["Nb 0.33 -0.19 1.88", "W 3.18 -1.83 -0.07", "W 1.58 0.89 -0.18", "S 3.04 -0.03 1.52", "S 3.23 -0.02 -1.65", "W 4.73 0.91 0.00", "W -1.51 0.87 -0.07", "S 0.00 0.00 -1.74", "S -1.53 2.66 1.54", "S -1.59 2.75 -1.59", "W -0.01 3.66 -0.04", "S 1.52 2.65 1.49", "S 1.58 2.81 -1.64", "W -1.58 -4.55 -0.01", "S 0.00 -5.46 1.57", "S 0.00 -5.49 -1.55", "W -3.18 -1.82 -0.04", "S -1.54 -2.64 1.49", "S -1.65 -2.77 -1.64", "W 1.57 -4.55 0.00", "W 0.02 -1.81 -0.18", "S 1.55 -2.61 1.52", "S 1.64 -2.79 -1.65", "S -3.07 -0.01 1.54", "S -3.18 0.00 -1.59"], "landing_from_below": ["Nb 0.00 -1.91 -3.11", "W 3.21 -1.79 -0.05", "W 1.62 0.81 -0.13", "S 3.11 -0.01 1.53", "S 3.24 0.02 -1.64", "W 4.76 0.92 0.00", "W -1.61 0.80 -0.12", "S 0.00 0.09 -1.75", "S -1.55 2.61 1.50", "S -1.61 2.74 -1.59", "W 0.00 3.60 -0.03", "S 1.55 2.61 1.49", "S 1.62 2.74 -1.60", "W -1.57 -4.55 -0.01", "S 0.00 -5.45 1.57", "S 0.00 -5.50 -1.56", "W -3.21 -1.79 -0.05", "S -1.54 -2.60 1.48", "S -1.69 -2.77 -1.67", "W 1.57 -4.55 -0.01", "W -0.01 -1.65 -0.10", "S 1.53 -2.60 1.47", "S 1.69 -2.77 -1.68", "S -3.11 -0.01 1.54", "S -3.24 0.01 -1.64"], "top_of_the_path": ["Nb 0.61 -1.22 -1.51", "W 3.14 -2.02 -0.10", "W 1.34 1.16 -0.35", "S 2.82 -0.03 1.29", "S 2.97 -0.13 -1.72", "W 4.62 0.86 -0.08", "W -1.51 1.08 -0.26", "S -0.19 0.77 -2.30", "S -1.52 2.74 1.45", "S -1.72 2.97 -1.66", "W -0.02 3.76 -0.11", "S 1.48 2.71 1.45", "S 1.62 2.99 -1.75", "W -1.45 -4.65 -0.03", "S 0.02 -5.56 1.62", "S 0.03 -5.61 -1.56", "W -3.08 -1.76 0.06", "S -1.71 -2.21 2.16", "S -1.45 -2.70 -1.44", "W 1.64 -4.73 0.03", "W -0.12 -2.37 0.61", "S 1.77 -2.97 1.71", "S 1.91 -3.18 -1.84", "S -3.01 0.17 1.45", "S -3.18 0.02 -1.61"]}, "run_times": ["relaxation with r²SCAN+rVV10 in our DFT code (3 atoms): 5 s on 8 vCPUs (AMD EPYC).", "starting structures, relaxed by the learned potential PET-MAD-S 1.6 (80 atoms): 53 s on 4 vCPUs (AMD EPYC).", "r²SCAN+rVV10 relaxations in our DFT code, with searches for lower electronic states, 25 runs (80 to 81 atoms): 63 to 1,085 s each on 16 vCPUs (AMD EPYC, AMD EPYC 9755, Intel Xeon).", "a search for resting places and paths, by the learned potential PET-MAD-S 1.6 (81 atoms): 2,078 s on 8 vCPUs (AMD EPYC).", "r²SCAN+rVV10 climbing elastic band in our DFT code, with a search for lower electronic states at its top, 8 runs (81 atoms): 637 to 2,248 s each on 16 vCPUs (AMD EPYC, Intel Xeon).", "single points in our DFT code, with searches for lower electronic states, by r²SCAN+rVV10, rev-vdW-DF2, RPBE, 5 runs (1 to 81 atoms): 87 to 1,098 s each on 16 vCPUs (AMD EPYC, Intel Xeon).", "HSE06+rVV10 single point in our DFT code, started from r²SCAN+rVV10's, with searches for lower electronic states, 3 runs (81 atoms): 780 to 1,776 s each on 16 vCPUs (Intel Xeon).", "single points in our DFT code, with searches for lower electronic states, by r²SCAN+rVV10 (80 atoms): 133 s on 16 vCPUs (Intel Xeon).", "HSE06+rVV10 single point in our DFT code, started from r²SCAN+rVV10's, with searches for lower electronic states, 2 runs (1 to 80 atoms): 16 to 33 s each on one H200.", "r²SCAN+rVV10 relaxation of the solid metal in our DFT code (1 atoms): 13 s on 8 vCPUs (AMD EPYC)."]}